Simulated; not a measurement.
{"formula": "YPt2B", "space_group": "P6_222", "property": "Seebeck coefficient against doping and temperature", "of": {"carriers": "electrons"}, "method": {"name": "Boltzmann equation at a constant relaxation time, on HSE06's bands with spin–orbit coupling, as our own script fitted them to its levels and r²SCAN's", "program": "The DFT code and BoltzTraP2 26.3.1", "known_error": "In our tests on five undoped semimetals at 300 K, it had the wrong sign in two, and missed the measured coefficients by 8 to 79 μV/K, while it gave another, Fe₂VAl, a false gap of about 1 eV. In later tests with the DFT code on ScAs and WSi₂, whose bands overlap by over 1 eV, it had the right signs, and missed their small coefficients by up to 7 μV/K. Our only test on a doped crystal whose bands overlap by over 0.1 eV in r²SCAN was Cu₃SbSe₄, which is really a semiconductor, and there it missed measured coefficients by up to 370 μV/K."}, "notes": ["BoltzTraP2 interpolated the bands from 578 k-points that symmetry leaves distinct, and misses further points near the edges by about 5 meV.", "Each mass is that of one parabolic band with as many electrons and the same conductivity or Seebeck coefficient. Those are of the electrons alone, and count the undoped crystal's own among them.", "The values without an axis are for grains of all orientations side by side.", "While one sign of carrier conducts, the coefficient depends on how the relaxation time changes with energy, and not on its length. The second set of values has scattering in proportion to the density of states, which in doped crystals missed measurements by more, nearly always falling short, and sometimes had the wrong sign. Among undoped semimetals it had the measured sign in CoSi, NbP, NbAs, TaAs and ScAs, but on r²SCAN's bands not in Fe₂VAl.", "Doping only moves the Fermi level in the static crystal's bands, which is crude at 10²¹ per cm³. Phonon drag and polarons are left out, and whether the crystal can be so doped or so heated isn't calculated."], "caution": "Some of these results are doubtful; see the notes after them.", "values": {"net_doping_per_cm3": [1e+18, 1e+19, 1e+20, 1e+21], "seebeck_coefficient_microvolt_per_K": {"300 K": [-5, -5, -6, -25], "600 K": [-9, -9, -12, -44], "900 K": [-19, -19, -23, -57]}, "seebeck_coefficient_with_scattering_by_density_of_states_microvolt_per_K": {"300 K": [-49, -49, -47, -16], "600 K": [-62, -62, -62, -35], "900 K": [-64, -64, -64, -45]}, "seebeck_coefficient_by_axis_microvolt_per_K": {"a": {"300 K": [3, 3, 1, -32], "600 K": [-3, -4, -8, -53], "900 K": [-20, -20, -25, -66]}, "c": {"300 K": [-13, -13, -14, -17], "600 K": [-14, -15, -17, -34], "900 K": [-18, -18, -21, -46]}}, "conductivity_over_relaxation_time_1e18_per_ohm_m_s": {"300 K": [41, 41, 41, 56], "600 K": [44, 44, 44, 59], "900 K": [49, 49, 50, 65]}, "conductivity_over_relaxation_time_by_axis_1e18_per_ohm_m_s": {"a": {"300 K": [31, 31, 31, 42], "600 K": [34, 34, 34, 46], "900 K": [38, 38, 39, 52]}, "c": {"300 K": [59, 59, 61, 82], "600 K": [65, 65, 66, 86], "900 K": [72, 72, 72, 91]}}, "undoped_seebeck_coefficient_microvolt_per_K": {"300 K": -5, "600 K": -9, "900 K": -19}, "undoped_seebeck_coefficient_with_scattering_by_density_of_states_microvolt_per_K": {"300 K": -49, "600 K": -62, "900 K": -64}, "undoped_seebeck_coefficient_by_axis_microvolt_per_K": {"a": {"300 K": 3, "600 K": -3, "900 K": -20}, "c": {"300 K": -13, "600 K": -14, "900 K": -18}}, "undoped_conductivity_over_relaxation_time_1e18_per_ohm_m_s": {"300 K": 41, "600 K": 44, "900 K": 49}, "undoped_conductivity_over_relaxation_time_by_axis_1e18_per_ohm_m_s": {"a": {"300 K": 31, "600 K": 34, "900 K": 38}, "c": {"300 K": 59, "600 K": 64, "900 K": 72}}, "undoped_carriers_of_each_sign_per_cm3": {"300 K": 3.7e+20, "600 K": 4.5e+20, "900 K": 5.6e+20}, "fermi_level_above_the_conduction_band_bottom_eV": {"300 K": [0.23, 0.23, 0.24, 0.4], "600 K": [0.24, 0.25, 0.26, 0.4], "900 K": [0.26, 0.26, 0.27, 0.4]}, "conductivity_mass_in_electron_masses": {"300 K": [0.38, 0.38, 0.39, 0.51], "600 K": [0.42, 0.42, 0.43, 0.51], "900 K": [0.46, 0.46, 0.46, 0.52]}, "seebeck_mass_in_electron_masses": {"300 K": [0.78, 0.78, 0.76, 0.89], "600 K": [0.78, 0.78, 0.78, 0.93], "900 K": [0.84, 0.84, 0.85, 0.97]}, "highest_power_factor_over_relaxation_time_1e10_W_per_m_K2_s": {"300 K": 3.4, "600 K": 11, "900 K": 21}, "doping_at_that_power_factor_per_cm3": {"300 K": 1e+21, "600 K": 1e+21, "900 K": 1e+21}, "seebeck_coefficient_at_that_power_factor_microvolt_per_K": {"300 K": -25, "600 K": -44, "900 K": -57}, "overlap_of_these_bands_eV": 0.36}, "structure": {"cell": {"a": 5.322, "c": 7.963}, "sites": [["Y", "3c", 0.5, 0, 0], ["Pt", "6i", 0.1525, 0.305, 0], ["B", "3d", 0.5, 0, 0.5]], "relaxed_in": "r²SCAN", "starting_structure": "a calculated one from the Materials Project"}, "ground_state": {"method": "r²SCAN", "program": "dft", "energy_above_hull_meV_per_atom": 0, "magnetic_order": "none"}, "notes_on_the_results": {"notes": ["The bands are r²SCAN's, corrected by a fit to HSE06's own levels at 62 k-points. Near the edges the fit misses a point that is left out of it by about 27 meV, on average.", "The bands have an overlap of 0.36 eV, against an overlap of 0.33 eV in r²SCAN with spin–orbit coupling. A narrow gap or an overlap can change much with the method, and these results with it.", "Within 0.3 eV of their bottom, the conduction bands have minima at a point near k = (0.12, 0.11, 0) (6 valleys, with one spin) and at a point near k = (0, 0, 0.35) (2 valleys, with one spin, 0.14 eV higher). Here k is in the reciprocal axes of the conventional cell. Near the valence band's top the fit misses one of HSE06's own levels by 27 meV. Near the conduction band's bottom the fit misses one of HSE06's own levels by 32 meV, so a valley there may be only the fit's, and the electrons' masses and coefficients may be well off. Valleys with a barrier of under 15 meV between them count as one. Where the coupling parts the spins, a valley that is named for a point may lie beside it.", "If the real crystal has a gap, even HSE06 may leave it too narrow or closed, since the structure was relaxed without one, which can move the bonds that set it.", "The undoped crystal's own electrons and holes change the coefficient by 10 μV/K or more up to 10²⁰ per cm³ at 300 K, up to 10²¹ at 600 K and up to 10²¹ at 900 K, and the second set's often at heavier doping and lower temperature too. Those values hang on the overlap, and on giving electrons and holes the same relaxation time.", "The undoped values hang on the overlap, and the coefficient above all on the assumption that electrons and holes have the same relaxation time.", "The highest power factor is sought among the dopings of 10¹⁷ to 10²¹ per cm³ that give the coefficient the carriers' own sign, and leave the Fermi level within 0.5 eV of the overlap. At 300, 600 and 900 K it is still rising at one of those limits. At 300, 600 and 900 K its coefficient is under 100 μV/K in size, so the carriers' own conduction of heat would leave a poor thermoelectric."]}, "run_times": {"this_property": ["r²SCAN+SOC single point with band energies, 12 runs (12 atoms, 384 k-points): from 29 s (bands at 8 k-points) to 1.7 min (bands at 97 k-points) on 16 vCPUs (AMD EPYC), summing to 10 min.", "Gaussian-process model of a hybrid's correction to the bands, 5 runs: 3 to 4 s each on 4 vCPUs (AMD EPYC), summing to 17 s.", "HSE06+SOC single point with band energies, 9 runs (12 atoms, 48 k-points, bands at 6 k-points, light settings): 3.3 to 4.1 min each on 32 vCPUs (AMD EPYC), summing to 33 min.", "BoltzTraP2, band interpolation and Boltzmann transport (12 atoms, 18 bands, 578 irreducible k-points): 29 s on 4 vCPUs (AMD EPYC).", "BoltzTraP2, band interpolation and search for valleys (12 atoms, 18 bands, 578 irreducible k-points): 25 s on 4 vCPUs (AMD EPYC).", "Together these used 20 vCPU-hours."]}}